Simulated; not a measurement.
{"formula": "Rb2TeBr6", "space_group": "I4/m", "property": "large polarons", "method": {"name": "r²SCAN+rVV10, by Fröhlich's model and Feynman's solution of it, from the band masses, the Born charges and the vibrations at Γ, with the response to a field in r²SCAN", "program": "dft", "known_error": "In our tests on six simple semiconductors and halides, the electrons' coupling lay within 20% of the value that follows from measurements in five (listed by Devreese, arXiv:cond-mat/0004497) and was half of it in CuCl (whose measured phonon we took from memory), and holes, edges of d or f bands and compounds of Pb, Bi or Po weren't tested."}, "notes": ["Spin–orbit coupling is left out. Where an edge is made of the levels of Te or Br, other than s levels, it can change that carrier's mass severalfold, and the other values change with the mass.", "Masses are in electron masses, at the polar phonons' energy from each band edge, and α is the Fröhlich coupling. The model leaves out short-range forces, which can trap a carrier whatever its α.", "Here k is in the reciprocal vectors of the cell that is given.", "The remaining notes are on the crystal's structure and ground state.", "The gap of a halide in r²SCAN+rVV10 is typically 25 to 35% too narrow, by our tests."], "structure": {"cell": {"a": 7.484, "c": 10.95}, "sites": [["Rb", "4d", 0, 0.5, 0.25], ["Te", "2a", 0, 0, 0], ["Br", "4e", 0, 0, 0.248], ["Br", "8h", 0.2205, 0.287, 0]], "relaxed_in": "r²SCAN+rVV10", "starting_structure": "a calculated one from the Materials Project"}, "values": {"electron_frohlich_coupling": 2.57, "electron_polaron_binding_meV": 43, "electron_polaron_mass_m_e": 0.77, "hole_frohlich_coupling": 5.07, "hole_polaron_binding_meV": 89, "hole_polaron_mass_m_e": null, "mean_longitudinal_polar_phonon_meV": 16}, "ground_state": {"method": "r²SCAN+rVV10", "program": "dft", "energy_above_hull_meV_per_atom": 0, "magnetic_order": "none"}, "notes_on_the_results": {"notes": ["ε∞ is 3.96 and ε₀ is 7.84, and 1/ε∞ − 1/ε₀, as a mean over directions, is 0.125. The longitudinal polar modes that screen most lie between 8 and 28 meV. One mean stands for them only roughly.", "Electrons, at the zone-boundary point k = (0.5, 0, 0.5): the conductivity mass is 0.45, and α uses ⟨√m⟩² = 0.46. Summed over the polar modes, α is 2.57, and with a mean phonon of 16 meV the length √(ħ/2mω) is 22.8 Å. The polaron is bound by 42.6 meV, and its mass is 0.77.", "Holes, at the zone-boundary point k = (0.5, 0.5, 0.5): the conductivity mass is 1.5, and α uses ⟨√m⟩² = 1.8. Summed over the polar modes, α is 5.07, and with a mean phonon of 16 meV the length √(ħ/2mω) is 11.3 Å. The polaron is bound by 88.6 meV, and its mass is 11. With the band's anisotropy, the coupling adds to the polaron's mass, to first order, as α = 6.76 would in a round band. By direction and band, the masses run from about 0.97 to 32 or more, so one mass stands for them only roughly. The polaron's mass counts as no value, since at so strong a coupling it rises steeply with any error in α, and the carrier may trap itself.", "Each band within 0.12 eV of an edge is calculated out to 0.4 Å⁻¹ from it, and interpolated smoothly between the calculated directions. The conductivity mass is from the carriers' mean squared speed in those bands, by Boltzmann's weights. Their kT is set to two fifths of the phonons' energy, so that a parabolic band's current would be carried at that energy.", "For the coupling and the range of masses, a band is taken as a parabola in each direction, which understates α and the polaron's mass where it flattens further out. Where it doesn't reach the phonons' energy, the parabola is fitted where it comes nearest to that, and is rough. In the coupling, a split-off band counts by its Boltzmann factor at 300 K, or is left out if it's over 0.04 eV away and flat in some direction. A polaron's mass is the conductivity mass times the factor that Feynman's whole solution gives for the ellipsoid that best fits its band."]}, "run_times": {"this_property": ["r²SCAN+rVV10 finite-difference Γ-point phonons with their ground state (9 atoms, 4×4×4 k-mesh): 35 s on 16 vCPUs (AMD EPYC).", "r²SCAN DFPT permittivity and Born charges with their ground state (9 atoms, 4×4×4 k-mesh, further k-points of its own for the field's response): 14 s on 16 vCPUs (AMD EPYC).", "r²SCAN+rVV10 single point with band energies, 2 runs (9 atoms, 3×3×3 k-mesh): 9 s (bands at 189 k-points) and 10 s (bands at 98 k-points) on 16 vCPUs (AMD EPYC).", "r²SCAN+rVV10 single point with band energies (9 atoms, 3×3×3 k-mesh, bands at 9 k-points): 12 s on 4 vCPUs (Intel Xeon).", "Together these used 19 vCPU-minutes."]}}